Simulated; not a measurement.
{"formula": "PdCuZn", "space_group": "I4mm", "property": "plasma frequency and Fermi velocity", "method": {"name": "r²SCAN", "program": "The DFT code and BoltzTraP2 26.3.1", "known_error": "In our tests on 28 metals, its plasma frequencies missed the measured ones by 13% in the median and were mostly too high, most of all in the magnets Fe and FeSn, at 1.7 and 2.6 times the measured."}, "notes": ["BoltzTraP2 interpolated the bands from 1183 irreducible k-points. The sums over the Fermi surface are at 300 K, without spin–orbit coupling. The plasma frequency is Drude's, unscreened. All electrons are taken to have one mean free path λ, which isn't calculated. Correlations that make electrons heavier are left out."], "structure": {"cell": {"a": 2.946, "c": 9.105}, "sites": [["Pd", "2a", 0, 0, 0], ["Cu", "2a", 0, 0, 0.3242], ["Zn", "2a", 0, 0, 0.6712]], "relaxed_in": "r²SCAN", "starting_structure": "a calculated one from the Alexandria database"}, "values": {"plasma_frequency_eV": 7.14, "rms_fermi_velocity_1e5_m_per_s": 8.34, "resistivity_times_mean_free_path_1e-16_ohm_m2": 8.94, "lowest_plasma_frequency_eV": 6.74, "highest_plasma_frequency_eV": 7.89, "resistivity_times_mean_free_path_along_best_axis_1e-16_ohm_m2": 8.66, "resistivity_times_mean_free_path_along_worst_axis_1e-16_ohm_m2": 9.08}, "ground_state": {"method": "r²SCAN", "program": "dft", "energy_above_hull_meV_per_atom": 102, "magnetic_order": "none"}, "notes_on_the_results": {"notes": ["The plasma frequency is 6.74 eV in the ab plane and 7.89 along c, with a root mean square of 7.14. On their own k-mesh, these sums have 0.37 states per eV and atom at the Fermi level.", "The resistivity times λ is 9.08 × 10⁻¹⁶ Ω m² in the ab plane and 8.66 along c, with a harmonic mean of 8.94."]}, "run_times": {"this_property": ["r²SCAN single point with band energies, 5 runs (3 atoms, 1,125 k-points): from 11 s (bands at 180 k-points) to 23 s (bands at 1,183 k-points) on 4 vCPUs, summing to 86 s.", "BoltzTraP2, band interpolation and Boltzmann transport, 3 runs (3 atoms, 3 bands): from 8 s (180 irreducible k-points) to 13 s (1,183 irreducible k-points) on 4 vCPUs (AMD EPYC), summing to 30 s.", "Together these used 7.7 vCPU-minutes."]}}